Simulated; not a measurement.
{"formula": "ScSbSe3", "space_group": "R3m", "property": "point defect", "of": {"defect": "Sb vacancy"}, "method": {"name": "r²SCAN+rVV10 supercell at one k-point, searched from several starting structures in PBEsol, corrected for its size, and set against HSE06's band edges", "program": "VASP 6.6.1, with our DFT code for the band edges and the permittivity, and pydefect 0.10.1 for the correction"}, "notes": ["Charges from +1 to −3 were calculated, in a supercell of 50 atoms whose images lie 10.4 Å apart. There, at one mean-value k-point, away from Γ, VASP relaxed 23 defect structures with PBEsol, and then, with r²SCAN+rVV10, the best at each charge that the defect held. A relaxation stops, often at its first step in the second functional, once it is predicted to gain under 4 meV more in the first or 8 meV in the second, and that gain is counted. One that runs out of steps may have up to 50 meV left. The size correction (after Kumagai and Oba) uses a static permittivity of 12 to 53 by axis.", "At a charge of −1 or above, the vacancy's holes can bond the anions around it in many ways. So further starting structures brought those anions together, or moved one towards the empty site. The most promising new structures, if any, were also relaxed in r²SCAN+rVV10, and count where it finds them clearly lower. A still lower one isn't ruled out.", "The remaining notes are on the crystal's structure and ground state.", "Without spin–orbit coupling, a narrow gap in r²SCAN+rVV10 of a compound of Sb, Te, Hg or Tl can be too wide as well as too narrow.", "With spin–orbit coupling a gap in r²SCAN+rVV10 is usually too narrow, so it needn't be nearer the real one than the gap without."], "caution": "Some of these results are doubtful; see the notes after them.", "values": {"host_band_gap_eV": 1.24, "stable_charges": [0, -1, -2, -3], "further_charges_may_be_stable": true, "transition_levels": [{"charges": "0/-1", "above_valence_band_eV": 0.01, "below_conduction_band_eV": 1.23, "kind": "shallow acceptor"}, {"charges": "-1/-2", "above_valence_band_eV": 0.04, "below_conduction_band_eV": 1.2, "kind": "shallow acceptor"}, {"charges": "-2/-3", "above_valence_band_eV": 0.09, "below_conduction_band_eV": 1.15, "kind": "shallow acceptor"}], "formation_energy_with_fermi_level_at_valence_band_top_eV": {"0": 0.05, "-1": 0.06, "-2": 0.1, "-3": 0.19}, "formation_energy_with_fermi_level_in_mid_gap_eV": -1.67, "growth_for_these_energies": {"favours_the_defect": "most", "chemical_potentials_from_elements_at_0_K_eV": {"Sb": -0.71}, "in_equilibrium_with": ["the phases into which the crystal would decompose, in its place", "solid Sb₂Se₃ from the Materials Project", "solid SbSe₂ (structure by analogy)"]}, "opposite_growth": {"chemical_potentials_from_elements_at_0_K_eV": {"Sb": 0.0}, "in_equilibrium_with": ["the phases into which the crystal would decompose, in its place", "elemental Sb"], "adds_to_formation_energy_eV": 0.71}}, "structure": {"cell": {"a": 3.935, "c": 28.501}, "sites": [["Sc", "3a", 0, 0, 0], ["Sb", "3a", 0, 0, 0.2031], ["Se", "3a", 0, 0, 0.38], ["Se", "3a", 0, 0, 0.6077], ["Se", "3a", 0, 0, 0.8157]], "relaxed_in": "r²SCAN+rVV10", "starting_structure": "a calculated one, made by putting other elements into a structure from the Materials Project or the Crystallography Open Database and relaxing it with the learned potential PET-OMat"}, "ground_state": {"method": "r²SCAN+rVV10", "program": "our DFT code", "energy_above_hull_meV_per_atom": 41, "magnetic_order": "none"}, "notes_on_the_results": {"notes": ["Aligned by the mean electrostatic potential, HSE06's valence-band top lies 0.09 eV below r²SCAN+rVV10's, and its conduction-band bottom 0.05 eV above r²SCAN+rVV10's, whose gap is 1.10 eV with the supercell's settings. These values leave out spin–orbit coupling, which narrows the ground state's gap by 0.26 eV. Unless it is said below, a deep level stays put while those edges move, so its depth changes by that edge's shift.", "The level (0/−1) is shallow: no deeper state of its hole was found by a search that began in PBEsol, and a hydrogen-like model with a calculated band mass of 0.77 free-electron masses binds it by roughly 0.01 eV. The level (−1/−2) is shallow: no deeper state of its hole was found by a search that began in PBEsol, and a hydrogen-like model with a calculated band mass of 0.77 free-electron masses binds it by roughly 0.04 eV. The level (−2/−3) is shallow: no deeper state of its hole was found by a search that began in PBEsol, and a hydrogen-like model with a calculated band mass of 0.77 free-electron masses binds it by roughly 0.09 eV.", "At a charge of −3, its 6 nearest Se (at first 2.75 to 3.05 Å away) move by under 0.05 Å on average.", "These energies put the crystal 41 meV per atom above its competing phases of other formulas, so it is taken as level with them, which narrows the chemical potentials' range or fixes them.", "With the Fermi level at the conduction-band bottom, Se on Sb's site and a distant vacancy of Se together cost 1.1 eV less, so there this vacancy may turn into such a pair.", "With the Fermi level at the valence-band top, the formation energy is 1.48 eV at a charge of +1. By these runs that charge is never stable, and in a larger cell the defect may not keep it.", "With the Fermi level less than 1.19 eV below the conduction-band bottom its energy is below zero, so it would form until it had pushed the Fermi level back.", "The remaining notes are on the crystal's structure and ground state.", "Another structure of this formula, one from Alexandria in space group P2_1/m, lies 14 meV per atom below the crystal."], "on_the_method": {"known_error": "This sort of defect wasn't checked systematically, but donors' levels deeper than 0.1 eV were 0.4 eV from measured ones on average, and anion vacancies' 0.6 eV; formation energies were 0.5 eV off for Schottky and Frenkel pairs, nearly all in halides, and a like calculation of neutral oxygen vacancies was 0.8 eV off."}}, "run_times": {"this_property": ["Our DFT code, r²SCAN single point, 2 runs (5 atoms): 6 s (100 k-points) and 7 s (392 k-points) on 4 vCPUs (AMD EPYC).", "Our DFT code, r²SCAN single point with band energies, 4 runs (5 atoms, 100 k-points): from 7 s (bands at 60 k-points) to 9 s (bands at 19 k-points) on 4 vCPUs (AMD EPYC), summing to 31 s.", "Our DFT code, HSE06 single point with band energies (5 atoms, 121 k-points, bands at 3 k-points): 56 s on 16 vCPUs (AMD EPYC).", "Our DFT code, r²SCAN single point with band energies (5 atoms, 169 k-points, bands at 4 k-points): 7 s on 4 vCPUs (AMD EPYC).", "Our DFT code, r²SCAN DFPT Γ-point phonons, permittivity and Born charges with their ground state (5 atoms, 242 k-points, further k-points of its own for the field's response): 38 s on 16 vCPUs (AMD EPYC).", "pydefect, finite-size charge corrections, 25 runs: 2 to 3 s each on 4 vCPUs (Intel Xeon), summing to 51 s.", "Its runs, timed or not, include those on the perfect crystal, and any on an element, but not those behind its hull of competing phases."]}}